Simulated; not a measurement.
{"formula": "In5Np2Cl12", "space_group": "C2/m", "property": "Mössbauer parameters", "of": {"nucleus": "237Np"}, "method": {"name": "r²SCAN", "program": "dft", "known_error": "In our tests its isomer shifts missed 6 measured ones by 6 mm/s on average, of a range of 92."}, "notes": ["The parameters are for atoms at rest. They are calculated with harder PAW data than usual. Velocities are for the γ ray of 59.54 keV. They are calculated without the U, on the structure and in the magnetic order that r²SCAN+U gave. The coupling is eQVzz, for the ground level's tabulated quadrupole moment Q of +3886 mb (Stone, IAEA, INDC(NDS)-0833, 2021).", "The isomer shift is against NpAl₂, from the density at the nucleus by a straight line that is fitted to the measured shifts of 6 sites. So few sites, of which only one is in a metal, make the known error itself unsure. The one of Np(VI) was missed by 16 mm/s when it was left out of the fit. We haven't compared this nucleus's calculated couplings with measured ones.", "Spin–orbit coupling is left out, which can move the gradients at and beside In and Np. In our tests it moved some heavy elements' by next to nothing, and Bi's in Bi₂Se₃ by over half.", "The gradients are those of the magnetic state, whose order, uneven filling of the orbitals or slight distortion can give a site a gradient or an asymmetry that the structure's symmetry forbids.", "The remaining notes are on the crystal's structure and ground state.", "The ground state's moments on neptunium are the spins alone, without the orbital moments that spin–orbit coupling brings. The real moments on neptunium, and their order, may be quite different, or they may vanish.", "r²SCAN+U can choose the wrong magnetic order, or give one to a crystal that really has none."], "caution": "The crystal's structure or ground state is in some doubt; see the notes after the results.", "values": {"sites": {"Np": {"isomer_shift_mm_per_s": 32, "quadrupole_coupling_mm_per_s": null}}}, "structure": {"cell": {"a": 16.235, "b": 9.799, "c": 7.272, "beta": 106.61}, "sites": [["In", "2a", 0, 0, 0], ["In", "4i", 0.2427, 0, 0.502], ["In", "4i", 0.3412, 0, -0.0086], ["Np", "4h", 0, 0.2542, 0.5], ["Cl", "4i", 0.0783, 0, 0.7012], ["Cl", "4i", 0.4856, 0, 0.7163], ["Cl", "8j", 0.0978, 0.1893, 0.2411], ["Cl", "8j", 0.1698, 0.3081, 0.7193]], "relaxed_in": "r²SCAN+U (U = 1 eV on Np)", "starting_structure": "a calculated one from the Alexandria database"}, "ground_state": {"method": "r²SCAN+U", "program": "dft", "energy_above_hull_meV_per_atom": 54, "magnetic_order": "ferromagnetic", "kind_of_order_is_decided_in_this_method": false}, "notes_on_the_results": {"notes": ["At Np the calculation gives a quadrupole coupling eQVzz of −32.04 mm/s, from Vzz = −16.4 at 30° to its shortest bond (to Cl) and η = 0.33, with Vzz in 10²¹ V/m².", "No quadrupole coupling is given as a value, since the f shell may be partly filled, and this calculation can't be relied on for which of its orbitals are filled.", "No hyperfine field is given, since at Np it usually comes mostly from the 5f electrons' orbital moment, which needs spin–orbit coupling.", "The remaining notes are on the crystal's structure and ground state.", "The crystal's relaxation moved far from the starting structure.", "The magnetic order is undecided, since the lowest states are too close to rank with confidence.", "The gap depends on the order: in r²SCAN+U and on the same k-points, another state, with opposed spins and no net moment, has a gap that is 0.13 eV wider.", "The electrons with a U may settle in several states, and this is the lowest that a search found in this cell."]}, "run_times": {"this_property": ["r²SCAN single point, 2 runs (19 atoms, spin-polarised): 49 s (75 k-points) and 51 s (24 k-points) on 16 vCPUs (Intel Xeon).", "r²SCAN single point with electric field gradients (19 atoms, 75 k-points, spin-polarised, 800 eV cutoff): 4.3 min on 16 vCPUs (Intel Xeon).", "Together these used 95 vCPU-minutes."]}}